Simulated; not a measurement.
{"formula": "MgGeO3", "space_group": "Pbca", "property": "point defect", "of": {"defect": "F on O's site", "site": ["O", "8c", 0.0335, 0.6871, 0.4853]}, "method": {"name": "r²SCAN supercell at one k-point, searched from several starting structures in PBEsol, corrected for its size, and set against HSE06's band edges", "program": "VASP 6.6.1, with our DFT code for the band edges and the permittivity, and pydefect 0.10.1 for the correction", "known_error": "Twenty donors' levels were 0.15 eV from measured ones on average, but the seven deeper than 0.1 eV were 0.4 off and the worst 1.4; formation energies were 0.5 eV off for Schottky and Frenkel pairs, nearly all in halides, and a like calculation of neutral oxygen vacancies was 0.8 eV off."}, "notes": ["The remaining notes are on the crystal's structure and ground state.", "A real form can lie above another if it is made at high pressure or temperature. DFT can also misrank two forms, as r²SCAN puts rutile above anatase, and hcp Co above bcc.", "The gap in r²SCAN is typically 20 to 30% too narrow, by our tests."], "caution": "Some of these results are doubtful; see the notes after them.", "values": {"host_band_gap_eV": 4.99, "stable_charges": null, "transition_levels": [{"charges": "+1/0", "above_valence_band_eV": null, "below_conduction_band_eV": null}, {"charges": "0/-1", "above_valence_band_eV": null, "below_conduction_band_eV": null}], "formation_energy_with_fermi_level_at_valence_band_top_eV": {"+1": -2.36, "0": null, "-1": 6.03}, "formation_energy_with_fermi_level_in_mid_gap_eV": 0.13, "growth_for_these_energies": {"favours_the_defect": "most", "chemical_potentials_from_elements_at_0_K_eV": {"F": -3.98, "O": -2.73}, "in_equilibrium_with": ["elemental Ge", "solid GeO₂ from the Materials Project", "solid MgF₂ from the Materials Project"]}, "unpaired_electrons": {"+1": 0, "0": 1, "-1": 0}}, "structure": {"cell": {"a": 5.344, "b": 18.852, "c": 8.947}, "sites": [["Mg", "8c", 0.1506, 0.1233, 0.1569], ["Mg", "8c", 0.1583, 0.1222, 0.5115], ["Ge", "8c", 0.0406, 0.7293, 0.6547], ["Ge", "8c", 0.1939, 0.0278, 0.8398], ["O", "8c", 0.0195, 0.6791, 0.1596], ["O", "8c", 0.0335, 0.6871, 0.4853], ["O", "8c", 0.1283, 0.5557, 0.678], ["O", "8c", 0.1616, 0.1931, 0.7085], ["O", "8c", 0.1696, 0.5696, 0.988], ["O", "8c", 0.184, 0.5647, 0.3379]], "relaxed_in": "r²SCAN", "starting_structure": "a calculated one from the Materials Project"}, "ground_state": {"method": "r²SCAN", "program": "our DFT code", "energy_above_hull_meV_per_atom": 6, "magnetic_order": "none"}, "notes_on_the_results": {"notes": ["Charges from +1 to −1 were calculated, in a supercell of 160 atoms whose images lie 10.4 Å apart. There, at one mean-value k-point, away from Γ, VASP relaxed 13 defect structures with PBEsol, and then, with r²SCAN, the best at each charge that the defect held. A relaxation stops, often at its first step in the second functional, once it is predicted to gain under 4 meV more in the first or 8 meV in the second, and that gain is counted. One that runs out of steps may have up to 50 meV left. The size correction (after Kumagai and Oba) uses a static permittivity of 7.6 to 8.0 by axis. Of three sites it is on the one that is lowest at a charge of +1, by 0.37 and 0.50 eV in PBEsol. Its other charges were started only there, and on another site its levels may differ. Of the six sites that O has, only three were calculated.", "Aligned by the mean electrostatic potential, HSE06's valence-band top lies 0.84 eV below r²SCAN's, and its conduction-band bottom 0.31 eV above r²SCAN's, whose gap is 3.84 eV with the supercell's settings. Unless it is said below, a deep level stays put while those edges move, so its depth changes by that edge's shift.", "The charges' crossing (+1/−1) lies 4.20 eV above the valence-band top.", "At a charge of +1, it has 1 Ge at 1.85 Å and 2 Mg at 2.20 Å, where O had 1 Ge at 1.71 Å and 2 Mg at 2.01 to 2.06 Å. At a charge of −1, it has 2 Mg at 1.99 Å and 1 Ge at 2.31 Å, where O had 1 Ge at 1.71 Å and 2 Mg at 2.01 to 2.06 Å, and lies 0.7 Å off the site. At a charge of 0 the defect has the localised electron. 41% of its orbital is on one Ge, with 30% in all on two O and 13% on one F nearby. The Ge's 3 bonds to O, of 1.71 to 1.77 Å, lengthen by between 0.06 and 0.09 Å, and its bond to F, of 1.85 Å, lengthens by 0.23 Å. The Ge moves 0.32 Å relative to those neighbours.", "The following capture's numbers are only for information, and aren't settled, since the energy of one of its two charges isn't. At a charge of 0 the defect can capture a hole from the valence-band top, which frees 3.69 eV. The atoms then move, by 4.3 amu^½ Å in mass-weighted distance, and give 1.96 eV to phonons, so the emission peaks at 1.73 eV. Of that relaxation, 0.24 eV is the correction for the cell's size, mostly for the ions' polarisation beyond it. The motion and its forces are only those within the cell. By the forces that set off that motion, the phonons' mean energy is 56 meV, and so the Huang–Rhys factor is 35. That makes the band 0.78 eV wide at half its height in the cold, and 0.87 eV at 300 K. The two states' parabolas cross 0.38 eV up, which is the classical barrier to capture without light. Any error in HSE06's gap passes into these energies.", "At a charge of 0 the electron is loosely trapped. In our tests such ones came out up to 1.1 eV deeper than in HSE06, so that charge's energy and levels aren't settled.", "These numbers aren't settled, and are only for information. The charges that came out stable are +1, 0 and −1. With the Fermi level at the valence-band top, the formation energy came out at 1.32 eV at a charge of 0. A localised carrier's energy is from an orbital of the distorted cell without it, and moves with its band edge from r²SCAN to HSE06. Counted from the valence-band top, the runs put the level (+1/0) at 3.69 eV and the level (0/−1) at 4.71 eV.", "F₂ and O₂ are taken as no richer than at 1000 K and 1 bar, and all else is at 0 K. With the Fermi level less than 2.36 eV above the valence-band top its energy is below zero, so it would form until it had pushed the Fermi level back.", "Only the nearest neighbours are listed, so longer bonds may be left out. HSE06 often makes so wide a gap too narrow, by a few tenths of an eV or, in the widest, by over 2 eV, so levels may lie further from one edge or both than is given, and one just inside the true gap may be missed. The edges' error also passes into the formation energies of charged states, and of those with a shallow or localised carrier.", "The remaining notes are on the crystal's structure and ground state.", "The crystal lies 6 meV per atom above another structure of this formula, a measured one (COD 9000963) in space group C2/c."]}, "run_times": {"this_property": ["Our DFT code, r²SCAN single point (80 atoms, 12 k-points): 13 s on 16 vCPUs (AMD EPYC).", "Our DFT code, HSE06 single point (80 atoms, 8 k-points): 3.9 min on 32 vCPUs (AMD EPYC).", "Our DFT code, r²SCAN single point with band energies (80 atoms, 24 k-points, bands at 4 k-points): 32 s on 16 vCPUs (AMD EPYC).", "Our DFT code, r²SCAN DFPT Γ-point phonons, permittivity and Born charges with their ground state (80 atoms, 12 k-points, further k-points of its own for the field's response): 18 min on 16 vCPUs (Intel Xeon).", "pydefect, finite-size charge corrections, 15 runs: 2 to 3 s each on 4 vCPUs, summing to 41 s.", "Its runs, timed or not, include those on the perfect crystal, and any on an element, but not those behind its hull of competing phases."]}}